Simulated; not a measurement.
{"formula": "Rh5Ga2Si", "space_group": "Pbam", "property": "plasma frequency and Fermi velocity", "method": {"name": "r²SCAN", "program": "The DFT code and BoltzTraP2 26.3.1", "known_error": "In our tests on 28 metals, its plasma frequencies missed the measured ones by 13% in the median and were mostly too high, most of all in the magnets Fe and FeSn, at 1.7 and 2.6 times the measured."}, "notes": ["BoltzTraP2 interpolated the bands from 432 irreducible k-points. The sums over the Fermi surface are at 300 K, without spin–orbit coupling. The plasma frequency is Drude's, unscreened. All electrons are taken to have one mean free path λ, which isn't calculated. Correlations that make electrons heavier are left out."], "structure": {"cell": {"a": 5.272, "b": 10.067, "c": 4.055}, "sites": [["Rh", "2a", 0, 0, 0], ["Rh", "4g", 0.1354, 0.276, 0], ["Rh", "4h", 0.163, 0.6058, 0.5], ["Ga", "4h", 0.1328, 0.8593, 0.5], ["Si", "2c", 0, 0.5, 0]], "relaxed_in": "r²SCAN", "starting_structure": "a calculated one from the Alexandria database"}, "values": {"plasma_frequency_eV": 2.8, "rms_fermi_velocity_1e5_m_per_s": 3.16, "resistivity_times_mean_free_path_1e-16_ohm_m2": 21.1, "lowest_plasma_frequency_eV": 2.22, "highest_plasma_frequency_eV": 3.51, "resistivity_times_mean_free_path_along_best_axis_1e-16_ohm_m2": 14.4, "resistivity_times_mean_free_path_along_worst_axis_1e-16_ohm_m2": 32.1}, "ground_state": {"method": "r²SCAN", "program": "dft", "energy_above_hull_meV_per_atom": 0, "magnetic_order": "none"}, "notes_on_the_results": {"notes": ["The plasma frequency is 3.51 eV along c, 2.49 along a and 2.22 along b, with a root mean square of 2.80. On their own k-mesh, these sums have 0.40 states per eV and atom at the Fermi level.", "The resistivity times λ is 14.4 × 10⁻¹⁶ Ω m² along c, 23.9 along a and 32.1 along b, with a harmonic mean of 21.1."]}, "run_times": {"this_property": ["r²SCAN single point with band energies, 5 runs (16 atoms, 210 k-points): from 13 s (bands at 75 k-points) to 33 s (bands at 320 k-points) on 16 vCPUs, summing to 2.0 min.", "BoltzTraP2, band interpolation and Boltzmann transport, 3 runs (16 atoms, 9 bands): from 3 s (177 irreducible k-points) to 4 s (75 irreducible k-points) on 4 vCPUs (AMD EPYC), summing to 10 s.", "Together these used 32 vCPU-minutes."]}}